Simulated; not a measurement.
{"formula": "Ba4NpHf3O12", "space_group": "Im-3m", "property": "magnetic ground state among collinear orders", "method": {"name": "r²SCAN", "program": "dft", "known_error": "On compounds of Ce, Yb and the actinides in our tests, it told rightly whether a magnet has a net moment or is an antiferromagnet in 29 of 41, and gave moments to 30 of 43 that have no magnetic order."}, "notes": ["The moments are spins alone, and a site's is that within a sphere whose radius is about 0.4 of its atom's shortest bond.", "The values with spin–orbit coupling rest on a further run, with no atom moved and the spins started along c. All the others leave it out. A small change in an actinide's spin doesn't show that the coupling matters little.", "A partly filled 5f shell has several states in r²SCAN, and a calculation can end in one that is up to 0.1 eV per atom above the lowest, with another gap and another ranking of the magnetic orders.", "The moments on neptunium are the spins alone, without the orbital moment, which opposes the spin and is usually as large or larger. The real moments on neptunium, and their order, may be quite different, or they may vanish.", "r²SCAN puts the filled 5f levels of neptunium too high and the empty ones too low, so the real gap may be much wider than r²SCAN's, as it was by 1.5 to 2 eV in our tests of three dioxides."], "caution": "Some of these results are doubtful; see the notes after them.", "values": {"magnetic_order": "antiferromagnetic", "kind_of_order_is_decided_in_this_method": false, "net_moment_μB_per_formula_unit": 0.0, "site_moments_μB": {"Np": [2.53, -2.53]}, "with_spin_orbit": {"sizes_of_spin_moments_μB": {"Np": 2.4}}, "without_it_on_the_same_k_points": {"sizes_of_spin_moments_μB": {"Np": 2.53}}, "list_of_orders": [{"order": "the ground state's order (spins opposed in none of the Np–Np pairs at 7.24 Å and 2/3 at 7.38 Å)", "energy_meV_per_magnetic_atom": -0.3}, {"order": "parallel spins", "energy_meV_per_magnetic_atom": 0}, {"order": "spins opposed in all of the Np–Np pairs at 7.24 Å and 1/3 at 7.38 Å", "energy_meV_per_magnetic_atom": 0.2}, {"order": "spins opposed in all of the Np–Np pairs at 7.24 Å and all at 7.38 Å", "energy_meV_per_magnetic_atom": 0.3}]}, "structure": {"cell": {"a": 8.484}, "sites": [["Ba", "8c", 0.25, 0.25, 0.25], ["Np", "2a", 0, 0, 0], ["Hf", "6b", 0, 0.5, 0.5], ["O", "12d", 0.25, 0, 0.5], ["O", "12e", 0.2588, 0, 0]], "relaxed_in": "r²SCAN", "starting_structure": "a calculated one from the Alexandria database"}, "ground_state": {"method": "r²SCAN", "program": "dft", "energy_above_hull_meV_per_atom": 32}, "notes_on_the_results": {"notes": ["By their coarse meshes of k-points, the list's energies can be several meV off.", "The magnetic order is undecided, since the states that were compared may fill their orbitals differently. The values are for the one that ends lowest. Spins are opposed in half of the Np–Np pairs at 7.35 Å and in 2/3 at 8.48 Å. The spins form alternating (110) layers, 6.0 Å apart. With its spins parallel, the net moment is 3.00 μB per formula unit, which counts the spin outside the spheres too.", "This is the lowest state found from 26 collinear starts. The list's distances and energies, per Np, are from rougher runs with fewer k-points, on one structure close to the final one. With the full k-points, this state lies 55 meV per Np below parallel spins.", "This order ends lower than in the list, after a relaxation that strains the crystal by up to 1.5%.", "Parallel spins weren't found with it split alike, so the difference between the two isn't a coupling of spins alone.", "The spins lie far apart for so large a coupling. So the final difference probably comes from a distortion or a state that only one of the orders reached.", "The ground state's band edges weren't searched for again with spin–orbit coupling, so its gap with that may be too wide."]}}